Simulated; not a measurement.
{"formula": "Nb2BN", "space_group": "Cmcm", "property": "orbital make-up of the electronic states", "method": {"name": "r²SCAN, with Löwdin's projections of the states", "program": "our DFT code", "known_error": "In our tests on 61 crystals, our DFT code and VASP agreed within 0.05 eV on a centre and 1 point on a share nine times in ten, but another choice of orbitals often changes a share by 10 to 60% of itself, and typically moves a centre by 0.1 eV, or by 0.3 for an early metal's d and 0.7 for a metal's p."}, "notes": ["Our DFT code projects the states on free atoms' orbitals, made orthogonal by Löwdin's method, and our own script averages over energy, so counts and shares are approximate.", "A shell's centre is the mean energy of the middle 80% of its filled states, over all its element's atoms, and its marks are the means around their 10% and 90% points. Its count includes its share of the bonds, so a formally empty shell has one too.", "What a shell has below the lowest energy that is counted, as in the 2s bands of N, O and F, is left out, so its count can be short.", "Energies are from the Fermi level, and states are counted down to −12 eV. A shell may have gaps between its marks, so its centre is a mean and needn't be a level. Weight in a distant band can pull a mark far out, and the centre too.", "Densities of states are of both spins, and are converged to about 5%, except beside narrow peaks and in dips. Those at the Fermi level are averaged over about 0.1 eV, so beside a steep edge they take in its tail.", "The rest of the states lies in shells that aren't named, such as most elements' outer s, or in no orbital, as between the atoms. Most metals' empty p shells aren't projected on, so their neighbours' counts and shares take in part of that weight."], "values": {"filled_shells": {"Nb 4d": {"electrons_per_atom": 3.8, "centre_eV": -3.47, "lower_mark_eV": -7.1, "upper_mark_eV": -0.7}, "B 2p": {"electrons_per_atom": 2.4, "centre_eV": -4.44, "lower_mark_eV": -8.5, "upper_mark_eV": -2.3}, "N 2p": {"electrons_per_atom": 4.1, "centre_eV": -5.65, "lower_mark_eV": -7.2, "upper_mark_eV": -3.0}}, "states_at_the_fermi_level_per_eV_per_atom": 0.26, "mean_states_per_eV_per_atom_in_ranges_from_the_fermi_level": {"−1.5 to 0 eV": 0.4, "−0.3 to 0 eV": 0.31, "0 to 0.3 eV": 0.27, "0 to 1.5 eV": 0.34}, "shares_at_the_fermi_level_percent": {"Nb 4d": 84, "N 2p": 8, "B 2p": 5, "the rest": 3}, "states_at_the_fermi_level_per_eV_per_atom_of_its_element": {"Nb 4d": 0.43, "B 2p": 0.047, "N 2p": 0.083}}, "structure": {"cell": {"a": 3.166, "b": 17.91, "c": 3.115}, "sites": [["Nb", "4c", 0, 0.073, 0.25], ["Nb", "4c", 0, 0.3187, 0.25], ["B", "4c", 0, 0.4728, 0.25], ["N", "4c", 0, 0.1944, 0.25]], "relaxed_in": "r²SCAN", "starting_structure": "a calculated one from the Open Quantum Materials Database"}, "ground_state": {"method": "r²SCAN", "program": "our DFT code", "energy_above_hull_meV_per_atom": 33, "magnetic_order": "none"}, "notes_on_the_results": {"notes": ["Within 1.5 eV of the Fermi level the density of states, per eV and atom and averaged over about 0.1 eV, is highest (0.68) at −1.30 eV. It stays above half of that from −1.43 to −0.58 eV. Within 1.5 eV of the Fermi level it is lowest (0.23) at the lower end of that range."]}, "run_times": {"this_property": ["Our DFT code, r²SCAN single point with density of states (8 atoms, 11×11×11 k-mesh, 21×21×21 k-mesh for the density of states): 23 s on 16 vCPUs (AMD EPYC)."]}}